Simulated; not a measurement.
{"capacitor": "A film of tetragonal (P4mm) PbZr₀.₅Ti₀.₅O₃ (001), 17 cation planes thick, ending in (Zr,Ti)O₂, at the polar bulk's lattice, between Ag(001) electrodes", "model": "It's a periodic stack at 0 K, which starts as one domain with abrupt, coherent interfaces, though the search may move their outermost anions. One slab of the electrode joins the film's top to the next image's bottom, which shorts the capacitor. The cell's area is 31.8 Å², each plane has 2 of the film's cations, and the electrodes are strained onto it. The alloy is one ordered arrangement, with the same composition in every layer, so its gap can differ from a random alloy's. All but three planes at each face of the film move sideways as one, so in its middle the octahedra can't tilt, nor the film polarise in its plane. Each electrode is centred on the fourfold axis of a simple perovskite's cell, and the stack is held to whatever symmetry it has.", "method": "Plane-wave PAW DFT in VASP 6.6.1 at 520 eV, with 3 irreducible k-points, Gaussian smearing of 0.15 eV and no spin. For each face the learned potential PET-MAD proposed structures, from the registries that keep a simple perovskite's fourfold axis, at one orientation of the electrode. The whole stack's atoms and its third cell vector were then relaxed in r²SCAN+rVV10, with PET-MAD proposing the steps. Every other method is a single point on that structure. A barrier is the distance from the Fermi level to the film's band edge, extrapolated to its outermost cations along the straight line of the electrostatic potential at its middle's atoms, whose slope is the field. In a polar (001) fluorite that line is fitted with a tail from each face, which falls to 31% a plane, so its field is the one that the middle would have without the faces' distortions. r²SCAN+rVV10's edges are those of a crystal that repeats the film's middle, on a Γ-centred mesh and without spin–orbit coupling. Each other method's edges are those, moved by its difference from r²SCAN+rVV10 in the bulk. r²SCAN+rVV10, PBEsol, LDA and RPBE, whose gaps are too small, are each self-consistent in the whole stack, as is TASK, whose gap is wider. The values with HSE06's edges keep r²SCAN+rVV10's potential and Fermi level in the stack. HSE06's shift of the bulk's edges is calculated with the PAW file Pb_d, and everything else with Pb_d_GW. The polarisation is the Berry phase of the crystal that repeats the middle, and the displacement field adds the electrons' response to the film's field, by PBEsol's optical permittivity. A layer's offset is null where it lacks a fifth or more of the bulk's anions. A contact is a pair within 1.2 times the sum of its covalent radii, and isn't a bond where anions lie between two metals.", "known_errors": "These ideal interfaces miss our marks against measured ones, which are rough, oxidised and full of defects. Our 52 barriers with HSE06's edges are a mean of 0.6 eV (28%) off, counting three that we couldn't calculate as wholly wrong, and their changes between electrodes 0.47 eV (94%), with 71% of signs right. In GaN the Fermi level always came out too near the valence band, by up to 1.2 eV. In our own tests, HSE06 in the whole stack differed from its edges alone by a mean of 0.15 eV, and by up to 0.7 (25%). An electrode twice as thick moved two stacks' barriers by up to 0.07 eV (3%), and Quantum ESPRESSO matched VASP's PBEsol barriers to a mean of 0.01 eV (under 1%). The barriers' changes on switching also miss our mark. Eight are a mean of 0.7 eV (130%) from measured ones, which is worse than guessing no change. SrRuO₃'s screening length on BaTiO₃ is 2.1 and 3.4 times two measured ones. An electrode twice as thick moved two stacks' changes by 0.05 eV (14 and 10%). Faces of nearly the same energy can have very different barriers, and the search can miss a lower one. Between HfO₂, Hf₀.₅Zr₀.₅O₂ and ZrO₂ on one electrode, beyond the usual shift between those films, 30% of the barriers differed by over 0.25 eV (14% of their mean), and the worst by 2.5 eV, which can reverse the change on switching. So such a difference may come from the face that was found, and not from the film or electrode.", "numerical_checks": "The relaxation took 6 DFT points, and left a largest force of 0.015 eV/Å. A single point with spin ended with no moment over 0.05 µB. A finer k-mesh moves PBEsol's barriers by up to 0.148 eV (6.2% of its gap), and the voltage across the film from -1.513 to -1.443 V (by 5%).", "doubts": ["Some of these results are doubtful; see the notes after them."], "the_film's_bulk": {"lattice": "stress-free", "atoms_in_its_cell": 10, "that_cell's_r²SCAN+rVV10_edges_A": [5.64, 5.64, 4.257], "angles_deg": [90.0, 90.0, 90.0], "gaps_eV": {"r²SCAN+rVV10": 2.8, "PBEsol": 2.39, "LDA": 2.34, "RPBE": 2.49, "TASK": 3.41, "HSE06": 3.51}, "the_polar_phase's_r²SCAN+rVV10_polarisation_across_the_film_uC_per_cm2": 84.5, "its_PBEsol_optical_permittivity": 6.25}, "the_electrodes": {"crystal": "fcc Ag", "face": "Ag(001)", "r²SCAN+rVV10_bulk_a_b_c_A": [4.084, 4.084, 4.084], "principal_strains_to_fit_the_film_percent": [-2.4, -2.4], "atomic_planes": 5, "atoms_in_its_first_plane": {"Ag": 4}}, "on_switching": {"about": "The downward state is the upward one inverted. Each electrode keeps one registry in both polarities, but its bonding can change. The effective screening length is ε₀ times the barrier's change over the displacement field's, and is negative where that bonding outweighs the imperfect screening.", "either_electrode": {"electron_barrier_with_the_polarisation_pointing_away_less_towards_it_eV": {"r²SCAN+rVV10": 1.59, "PBEsol": 1.51, "LDA": 1.51, "RPBE": 1.53, "TASK": 1.77, "the_methods_agree_in_sign": "yes", "PBEsol_on_a_finer_k-mesh": 1.44}, "r²SCAN+rVV10_effective_screening_length_A": 0.1}}, "polarised_upwards": {"outcome": "It stays polar, with 86% of the bulk's polarisation across its middle.", "between_the_outermost_cation_planes_A": 33.6, "barriers_at_the_bottom_and_top_eV": {"HSE06's edges on r²SCAN+rVV10's line-up": {"for_electrons": [2.13, 0.55], "for_holes": [1.4, 2.99]}, "r²SCAN+rVV10": {"for_electrons": [1.83, 0.24], "for_holes": [0.99, 2.58]}, "PBEsol": {"for_electrons": [1.63, 0.12], "for_holes": [0.78, 2.3]}, "LDA": {"for_electrons": [1.58, 0.07], "for_holes": [0.78, 2.28]}, "RPBE": {"for_electrons": [1.65, 0.12], "for_holes": [0.86, 2.38]}, "TASK": {"for_electrons": [2.08, 0.32], "for_holes": [1.34, 3.11]}, "PBEsol_on_a_finer_k-mesh": {"for_electrons": [1.48, 0.04], "for_holes": [0.93, 2.38]}}, "upward_field_in_the_film_MV_per_cm": {"r²SCAN+rVV10": -4.7, "PBEsol": -4.5, "LDA": -4.5, "RPBE": -4.5, "TASK": -5.3}, "r²SCAN+rVV10_in_the_middle": {"upward_polarisation_of_its_structure_at_no_field_uC_per_cm2": 73.0, "upward_displacement_field_uC_per_cm2": 70.4, "strain_across_the_film_percent": -1.0}, "r²SCAN+rVV10_cation_planes_from_the_bottom": {"height_A": [0.0, 2.2, 4.16, 6.45, 8.37, 10.67, 12.59, 14.88, 16.8, 19.1, 21.01, 23.31, 25.22, 27.52, 29.43, 31.7, 33.6], "cations'_offset_above_their_layer's_anions_A": [0.34, 0.34, 0.31, 0.4, 0.31, 0.4, 0.3, 0.4, 0.3, 0.4, 0.3, 0.4, 0.3, 0.4, 0.3, 0.37, 0.34], "that_offset_in_the_bulk_A": [0.36, 0.48, 0.36, 0.48, 0.36, 0.48, 0.36, 0.48, 0.36, 0.48, 0.36, 0.48, 0.36, 0.48, 0.36, 0.48, 0.36], "states_at_the_Fermi_level_per_eV_and_cation": [0.0052, 0.0013, 0.00029, 3.3e-05, 1.1e-05, 1.1e-06, 5.6e-07, 4e-08, 1.7e-07, 6.3e-08, 2.8e-06, 1.8e-06, 6.7e-05, 4.2e-05, 0.0028, 0.0083, 0.18], "cations'_mean_Bader_charge_e": [2.4, 1.41, 2.46, 1.4, 2.46, 1.4, 2.46, 1.4, 2.46, 1.4, 2.46, 1.4, 2.46, 1.4, 2.46, 1.4, 2.29]}, "r²SCAN+rVV10_interfaces": {"bottom": {"outermost_cations_to_the_electrode's_first_plane_A": 2.58, "that_plane's_buckling_A": 0.0, "outermost_non-metals'_heights_beyond_those_cations_A": {"O": [0.34, 0.34, 0.34, 0.34]}, "contacts_from_the_film_to_the_electrode": [{"pair": "O–Ag", "per_nm2": 12.6, "shortest_and_mean_A": [2.23, 2.23]}, {"pair": "Zr–Ag", "per_nm2": 12.6, "shortest_and_mean_A": [3.23, 3.23]}, {"pair": "Ti–Ag", "per_nm2": 12.6, "shortest_and_mean_A": [3.29, 3.29]}], "Bader_charge_of_the_electrode's_nearer_half_e_per_nm2": 2.09, "outermost_non-metals'_mean_Bader_charges_e": {"O": -1.22}, "search": "Of 8 structures relaxed on PET-MAD, no other was distinct and low enough to try in DFT."}, "top": {"outermost_cations_to_the_electrode's_first_plane_A": 2.43, "that_plane's_buckling_A": 0.0, "outermost_non-metals'_heights_beyond_those_cations_A": {"O": [-0.34, -0.34, -0.34, -0.34]}, "contacts_from_the_film_to_the_electrode": [{"pair": "Zr–Ag", "per_nm2": 12.6, "shortest_and_mean_A": [3.14, 3.14]}, {"pair": "Ti–Ag", "per_nm2": 12.6, "shortest_and_mean_A": [3.14, 3.14]}], "Bader_charge_of_the_electrode's_nearer_half_e_per_nm2": -1.49, "outermost_non-metals'_mean_Bader_charges_e": {"O": -1.26}, "search": "Of 8 structures relaxed on PET-MAD, no other was distinct and low enough to try in DFT."}}, "r²SCAN+rVV10_structure": {"formula": "Ti9O52Zr9Pb16Ag20", "cell_A": [[5.64, 0.0, 0.0], [0.0, 5.64, 0.0], [2.82, 2.82, 46.962]], "only_these_atoms_are_printed": "those from 0.7 Å inside the outermost cations' planes to 3.7 Å outside", "atoms_x_y_z_A": "Ag 4.23 4.23 -2.58; Ag 1.41 4.23 -2.58; Ag 4.23 1.41 -2.58; Ag 1.41 1.41 -2.58; O 1.36 4.18 -0.34; O 1.36 1.46 -0.34; O 4.28 1.46 -0.34; O 4.28 4.18 -0.34; Zr 2.82 0.00 -0.04; Ti 0.00 2.82 0.04; O 1.36 4.18 33.25; O 1.36 1.46 33.25; O 4.28 1.46 33.25; O 4.28 4.18 33.25; Ti 0.00 2.82 33.59; Zr 2.82 0.00 33.61; Ag 1.40 1.42 36.03; Ag 4.24 1.42 36.03; Ag 1.40 4.22 36.03; Ag 4.24 4.22 36.03"}}, "notes_on_the_results": {"doubts": ["In this stack, a finer k-mesh moves PBEsol's barriers by up to 0.148 eV (6.2% of its gap), and the voltage across the film from -1.513 to -1.443 V (by 5%).", "In this stack, in r²SCAN+rVV10 a band edge at a face is within 0.3 eV of the Fermi level or past it, so carriers may spill into the film and screen it more than they would with the true gap."]}, "run_times": ["r²SCAN+rVV10 relaxation of the film's bulk crystal in VASP (10 atoms): 1,257 s on 32 vCPUs (AMD EPYC).", "r²SCAN+rVV10, PBEsol, LDA, RPBE, TASK band edges of the film's bulk crystal in VASP (10 atoms): 85 s on 32 vCPUs (Intel Xeon).", "r²SCAN+rVV10, HSE06 band edges of the film's bulk crystal in VASP (10 atoms): 693 s on 32 vCPUs (Intel Xeon).", "r²SCAN+rVV10 Berry phases and PBEsol optical permittivity of the film's bulk crystal in VASP (10 atoms): 936 s on 32 vCPUs (AMD EPYC).", "r²SCAN+rVV10 relaxation of an electrode's bulk crystal in VASP (4 atoms): 285 s on 16 vCPUs (AMD EPYC).", "search for an interface's structure with the learned potential PET-MAD, 2 runs (56 atoms): 39 to 42 s each on 8 vCPUs (AMD EPYC).", "first relaxation of a capacitor with the learned potential PET-MAD (106 atoms): 25 s on 8 vCPUs (AMD EPYC).", "r²SCAN+rVV10 relaxation of a capacitor in VASP, with steps from PET-MAD (106 atoms): 4,120 s on 32 vCPUs (AMD EPYC).", "r²SCAN+rVV10 single point of a capacitor in VASP, with Bader charges by critic2 (106 atoms): 1,335 s on 32 vCPUs (Intel Xeon).", "PBEsol, LDA, RPBE single points of a capacitor in VASP (106 atoms): 821 s on 32 vCPUs (AMD EPYC).", "PBEsol single point of a capacitor in VASP (106 atoms): 1,009 s on 32 vCPUs (AMD EPYC).", "r²SCAN+rVV10 single point of a capacitor with spin in VASP (106 atoms): 2,495 s on 32 vCPUs (AMD EPYC).", "TASK single point of a capacitor in VASP (106 atoms): 805 s on 32 vCPUs (AMD EPYC).", "r²SCAN+rVV10 band edges and Berry phase of a crystal that repeats the film's middle in VASP (10 atoms): 117 s on 32 vCPUs (AMD EPYC)."]}